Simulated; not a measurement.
{"formula": "TbIrSi", "space_group": "Pnma", "property": "surface energy and work function", "of": {"face": "(0 0 1)", "termination": "Tb, with Si at 0.57 Å beneath it as cut"}, "method": {"name": "r²SCAN on a slab", "program": "our DFT code", "known_error": "In our r²SCAN tests, work functions were 0.2 eV too low on average and up to 0.7 (37 faces of 16 crystals), and five elements' mean surface energies within 21% of measurement; compounds' are untested."}, "notes": ["The surface stress is rough: in our test on one face of a metal, it went from 0.8 to 1.9 N/m with the mesh and the thickness.", "The cut breaks 20.5 Tb–Ir (2.98 to 3.01 Å), 13.6 Tb–Si (2.96 Å), 6.8 Ir–Si (2.58 Å) and 6.8 Tb–Tb (3.58 Å) bonds per nm², for the two new faces together.", "The slab is bare and stoichiometric. A learned potential (PET-OMat) chose its cut and starting positions, from which r²SCAN relaxed it. A reconstruction may have been missed, and no other thickness was tried.", "The values leave out spin–orbit coupling.", "The remaining notes are on the crystal's structure and ground state.", "Tb is calculated as trivalent, with its 4f electrons held in the core, so their moment and levels are left out. Its PAW file is pslibrary's, regenerated with an added f projector that was set by agreement with VASP.", "The ground state's values with spin–orbit coupling are our DFT code's without it, plus the changes that VASP finds in r²SCAN, since our DFT code can't add it with our PAW files that hold 4f electrons in the core."], "values": {"surface_energy_J_per_m2": 1.81, "work_function_eV": 2.62, "tensile_surface_stress_averaged_over_directions_N_per_m": 2.7, "outer_atoms_move_out_from_slab_middle_A": {"Tb": -0.02}}, "structure": {"cell": {"a": 6.906, "b": 4.248, "c": 7.348}, "sites": [["Tb", "4c", 0.0031, 0.25, 0.1858], ["Ir", "4c", 0.3459, 0.25, 0.9317], ["Si", "4c", 0.1988, 0.25, 0.6088]], "relaxed_in": "r²SCAN", "starting_structure": "a calculated one from the Materials Project", "slab": {"atoms": 24, "thickness_A": 14.7, "surface_cell": {"a": 4.25, "b": 6.91, "gamma": 90.0}}}, "ground_state": {"method": "r²SCAN", "program": "our DFT code", "energy_above_hull_meV_per_atom": 0, "magnetic_order_without_4f_moments": "none"}, "run_times": {"this_property": ["The learned potential PET-OMat, first guess at the structure, which DFT may not use (12 atoms): 8 s on 4 vCPUs (Intel Xeon).", "The learned potential PET-OMat, screening and relaxations of candidate slabs, 3 runs (at most 112 atoms): from 38 s (1 face) to 3.5 min (14 faces) on 16 vCPUs (AMD EPYC), summing to 4.8 min.", "Our DFT code, r²SCAN relaxation in a fixed cell, 4 runs (cell with vacuum): from 43 s (24 atoms, 45 k-points, 5 steps) to 74 s (24 atoms, 45 k-points, 6 steps) on 16 vCPUs (Intel Xeon), summing to 3.9 min.", "Our DFT code, r²SCAN single point, 7 runs: from 19 s (12 atoms, 1,040 k-points) to 1.9 min (36 atoms, 78 k-points, cell with vacuum) on 16 vCPUs (Intel Xeon), summing to 6.1 min.", "Together these used 3.9 vCPU-hours.", "These runs were for 4 cuts of its faces together."]}}